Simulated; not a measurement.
{"material": "amorphous Sc₀.₇Zr₀.₃O₁.₂N₀.₃ on GaN", "family": "amorphous insulators on GaN and silicon carbide", "design": {"channel": "GaN", "host": "Sc", "guest": "Zr", "share": 0.3, "nitrogen": 0.2}, "what": "one periodic stack of amorphous Sc₀.₇Zr₀.₃O₁.₂N₀.₃ and GaN(0001), with two interfaces", "formula": "Ga120Sc31Zr13H18N135O59", "method": "Quenched from the melt with the learned potential PET-MAD, and partly relaxed in r²SCAN with the channel's inner planes held. The barriers use this stack's line-up, HSE06 edges for the channel, and dielectric-dependent PBE0 edges for the vibrating glass. The channel is two mirrored halves, whose backs are capped with hydrogen and face each other across a gap.", "check_against_measurements": {"summary": "Barriers for holes were compared with 18 photoemission values from three groups, mostly of simple oxides on GaN. A change of insulator within one group's values was 0.63 eV off, against 1.03 eV for predicting no change, but among the metal oxides alone it was hardly better than predicting no change. Barriers for electrons failed the same check (1.6 eV off, no better than no change), and oxynitrides, the interface's own dipole and the other properties are unchecked.", "properties": {"barrier for holes": {"bar": "missed, with an error in a change of 0.63 eV, where 0.5 was allowed and predicting no change gives 1.03", "least_change_taken_as_resolved": "0.65 eV"}}, "failed": {"barrier for electrons": "an error in a change of 1.63 eV, against a bar of 0.50 and 1.60 for predicting no change"}}, "known_limit": "Against 12 measured cases on GaN and SiC, ten of this method's conduction edges were within about 0.8 eV, as often high as low. MgO's was about 3 eV too low, and that of an oxide of Al and Ti 1.5 eV too high. So a change in the barrier for electrons between insulators was no better than predicting none.", "caveats": ["By our own rule, a cell is partly crystallised if its cations' strongest Bragg peak is over half a perfect crystal's. Glassy ones have 0.15 to 0.4 of it, and some lie between.", "The hybrid's gaps of these glasses can miss those of real films by about 2 eV either way. Silica's is 9.9 eV against a measured 8.9 (Afanas'ev and Stesmans, 2000), and MgO's barriers on GaN are 2.3 eV for holes and 0.1 for electrons, against a measured 1.2 and 2.8 (Supardan and colleagues, 2019)."], "quench_ps": 13.8, "partly_crystallised": false, "strongest_bragg_peak_of_the_cations": 0.286, "barriers_ev": {"electrons": 0.958, "holes": 0.255}, "r2scan_gap_at_one_k_point_ev": 2.318, "largest_force_left_ev_angstrom": 0.45, "structure_from_learned_potential": {"lattice_angstrom": [[9.567, 5.524, 0.0], [-9.567, 5.524, 0.0], [0.0, 0.0, 44.678]], "sites_fractional": [["Ga", 0.9977, 0.4991, 0.6293], ["Ga", 0.1625, 0.8291, 0.6297], ["Ga", 0.9973, 0.9961, 0.6272], ["Ga", 0.1637, 0.3323, 0.6273], ["Ga", 0.3288, 0.6634, 0.6284], ["Ga", 0.33, 0.1623, 0.6271], ["Ga", 0.4957, 0.4979, 0.6288], ["Ga", 0.6616, 0.8292, 0.627], ["Ga", 0.4963, 0.9977, 0.6276], ["Ga", 0.6627, 0.3306, 0.6273], ["Ga", 0.8306, 0.6634, 0.6272], ["Ga", 0.8308, 0.1655, 0.6275], ["N", 0.1638, 0.6641, 0.614], ["N", 0.329, 0.9956, 0.6137], ["N", 0.1634, 0.1647, 0.6139], ["N", 0.3297, 0.4978, 0.6134], ["N", 0.4956, 0.8301, 0.6139], ["N", 0.4962, 0.3306, 0.6136], ["N", 0.6636, 0.664, 0.6135], ["N", 0.83, 0.9976, 0.614], ["N", 0.6646, 0.165, 0.6134], ["N", 0.8308, 0.4971, 0.6138], ["N", 0.9963, 0.8304, 0.6134], ["N", 0.9972, 0.3321, 0.6139], ["Ga", 0.1664, 0.6664, 0.5704], ["Ga", 0.3324, 0.9989, 0.57], ["Ga", 0.1664, 0.1666, 0.5698], ["Ga", 0.3331, 0.4999, 0.5699], ["Ga", 0.499, 0.8326, 0.5699], ["Ga", 0.4997, 0.3333, 0.5699], ["Ga", 0.6664, 0.6662, 0.5698], ["Ga", 0.8331, 0.9998, 0.5699], ["Ga", 0.6664, 0.1665, 0.5697], ["Ga", 0.8335, 0.4997, 0.5699], ["Ga", 0.9999, 0.8328, 0.5699], ["Ga", 0.9998, 0.3337, 0.57], ["N", 0.0, 0.5, 0.5555], ["N", 0.1667, 0.8333, 0.5555], ["N", 0.0, 0.0, 0.5555], ["N", 0.1667, 0.3333, 0.5555], ["N", 0.3333, 0.6667, 0.5555], ["N", 0.3333, 0.1667, 0.5555], ["N", 0.5, 0.5, 0.5555], ["N", 0.6667, 0.8333, 0.5555], ["N", 0.5, 0.0, 0.5555], ["N", 0.6667, 0.3333, 0.5555], ["N", 0.8333, 0.6667, 0.5555], ["N", 0.8333, 0.1667, 0.5555], ["Ga", 0.0, 0.5, 0.5117], ["Ga", 0.1667, 0.8333, 0.5117], ["Ga", 0.0, 0.0, 0.5117], ["Ga", 0.1667, 0.3333, 0.5117], ["Ga", 0.3333, 0.6667, 0.5117], ["Ga", 0.3333, 0.1667, 0.5117], ["Ga", 0.5, 0.5, 0.5117], ["Ga", 0.6667, 0.8333, 0.5117], ["Ga", 0.5, 0.0, 0.5117], ["Ga", 0.6667, 0.3333, 0.5117], ["Ga", 0.8333, 0.6667, 0.5117], ["Ga", 0.8333, 0.1667, 0.5117], ["N", 0.1667, 0.6667, 0.4974], ["N", 0.3333, 1.0, 0.4974], ["N", 0.1667, 0.1667, 0.4974], ["N", 0.3333, 0.5, 0.4974], ["N", 0.5, 0.8333, 0.4974], ["N", 0.5, 0.3333, 0.4974], ["N", 0.6667, 0.6667, 0.4974], ["N", 0.8333, 1.0, 0.4974], ["N", 0.6667, 0.1667, 0.4974], ["N", 0.8333, 0.5, 0.4974], ["N", 0.0, 0.8333, 0.4974], ["N", 1.0, 0.3333, 0.4974], ["Ga", 0.1667, 0.6667, 0.4536], ["Ga", 0.3333, 1.0, 0.4536], ["Ga", 0.1667, 0.1667, 0.4536], ["Ga", 0.3333, 0.5, 0.4536], ["Ga", 0.5, 0.8333, 0.4536], ["Ga", 0.5, 0.3333, 0.4536], ["Ga", 0.6667, 0.6667, 0.4536], ["Ga", 0.8333, 1.0, 0.4536], ["Ga", 0.6667, 0.1667, 0.4536], ["Ga", 0.8333, 0.5, 0.4536], ["Ga", 0.0, 0.8333, 0.4536], ["Ga", 1.0, 0.3333, 0.4536], ["N", 0.0, 0.5, 0.4393], ["N", 0.1667, 0.8333, 0.4393], ["N", 0.0, 0.0, 0.4393], ["N", 0.1667, 0.3333, 0.4393], ["N", 0.3333, 0.6667, 0.4393], ["N", 0.3333, 0.1667, 0.4393], ["N", 0.5, 0.5, 0.4393], ["N", 0.6667, 0.8333, 0.4393], ["N", 0.5, 0.0, 0.4393], ["N", 0.6667, 0.3333, 0.4393], ["N", 0.8333, 0.6667, 0.4393], ["N", 0.8333, 0.1667, 0.4393], ["Ga", 0.0, 0.5, 0.3955], ["Ga", 0.1667, 0.8333, 0.3955], ["Ga", 0.0, 0.0, 0.3955], ["Ga", 0.1667, 0.3333, 0.3955], ["Ga", 0.3333, 0.6667, 0.3955], ["Ga", 0.3333, 0.1667, 0.3955], ["Ga", 0.5, 0.5, 0.3955], ["Ga", 0.6667, 0.8333, 0.3955], ["Ga", 0.5, 0.0, 0.3955], ["Ga", 0.6667, 0.3333, 0.3955], ["Ga", 0.8333, 0.6667, 0.3955], ["Ga", 0.8333, 0.1667, 0.3955], ["N", 0.1667, 0.6667, 0.3811], ["N", 0.3333, 1.0, 0.3811], ["N", 0.1667, 0.1667, 0.3811], ["N", 0.3333, 0.5, 0.3811], ["N", 0.5, 0.8333, 0.3811], ["N", 0.5, 0.3333, 0.3811], ["N", 0.6667, 0.6667, 0.3811], ["N", 0.8333, 1.0, 0.3811], ["N", 0.6667, 0.1667, 0.3811], ["N", 0.8333, 0.5, 0.3811], ["N", 0.0, 0.8333, 0.3811], ["N", 1.0, 0.3333, 0.3811], ["H", 0.3333, 1.0, 0.3583], ["H", 0.1667, 0.1667, 0.3583], ["H", 0.3333, 0.5, 0.3583], ["H", 0.5, 0.8333, 0.3583], ["H", 0.6667, 0.6667, 0.3583], ["H", 0.6667, 0.1667, 0.3583], ["H", 0.8333, 0.5, 0.3583], ["H", 0.0, 0.8333, 0.3583], ["H", 1.0, 0.3333, 0.3583], ["Ga", 0.9982, 0.4979, 0.9998], ["Ga", 0.1678, 0.8367, 0.9975], ["Ga", 0.0043, 0.004, 0.999], ["Ga", 0.1686, 0.3358, 0.9987], ["Ga", 0.3329, 0.6683, 0.9979], ["Ga", 0.336, 0.1693, 0.0011], ["Ga", 0.5034, 0.504, 0.0004], ["Ga", 0.6676, 0.8334, 0.0014], ["Ga", 0.5011, 0.0006, 0.0008], ["Ga", 0.6658, 0.3363, 0.0026], ["Ga", 0.838, 0.6695, 0.0004], ["Ga", 0.8344, 0.1682, 0.0024], ["N", 0.1651, 0.6671, 0.0131], ["N", 0.3345, 0.0009, 0.0141], ["N", 0.1692, 0.1708, 0.0142], ["N", 0.3352, 0.5028, 0.0131], ["N", 0.4996, 0.8321, 0.0143], ["N", 0.5001, 0.3366, 0.0152], ["N", 0.6704, 0.6685, 0.0146], ["N", 0.8355, 0.001, 0.0142], ["N", 0.6669, 0.1685, 0.0149], ["N", 0.8347, 0.5018, 0.0147], ["N", 0.0027, 0.8375, 0.014], ["N", 0.0021, 0.335, 0.0145], ["Ga", 0.1666, 0.667, 0.0572], ["Ga", 0.333, 0.9995, 0.0579], ["Ga", 0.1667, 0.1673, 0.0579], ["Ga", 0.3335, 0.5005, 0.0574], ["Ga", 0.4993, 0.8324, 0.0581], ["Ga", 0.4996, 0.3336, 0.0587], ["Ga", 0.6674, 0.6668, 0.0583], ["Ga", 0.8341, 0.9997, 0.0582], ["Ga", 0.6664, 0.1665, 0.0587], ["Ga", 0.8342, 0.5007, 0.0585], ["Ga", 0.0011, 0.8343, 0.0577], ["Ga", 0.0012, 0.3343, 0.0582], ["N", 0.0, 0.5, 0.0725], ["N", 0.1667, 0.8333, 0.0725], ["N", 0.0, 0.0, 0.0725], ["N", 0.1667, 0.3333, 0.0725], ["N", 0.3333, 0.6667, 0.0725], ["N", 0.3333, 0.1667, 0.0725], ["N", 0.5, 0.5, 0.0725], ["N", 0.6667, 0.8333, 0.0725], ["N", 0.5, 0.0, 0.0725], ["N", 0.6667, 0.3333, 0.0725], ["N", 0.8333, 0.6667, 0.0725], ["N", 0.8333, 0.1667, 0.0725], ["Ga", 0.0, 0.5, 0.1163], ["Ga", 0.1667, 0.8333, 0.1163], ["Ga", 0.0, 0.0, 0.1163], ["Ga", 0.1667, 0.3333, 0.1163], ["Ga", 0.3333, 0.6667, 0.1163], ["Ga", 0.3333, 0.1667, 0.1163], ["Ga", 0.5, 0.5, 0.1163], ["Ga", 0.6667, 0.8333, 0.1163], ["Ga", 0.5, 0.0, 0.1163], ["Ga", 0.6667, 0.3333, 0.1163], ["Ga", 0.8333, 0.6667, 0.1163], ["Ga", 0.8333, 0.1667, 0.1163], ["N", 0.1667, 0.6667, 0.1306], ["N", 0.3333, 1.0, 0.1306], ["N", 0.1667, 0.1667, 0.1306], ["N", 0.3333, 0.5, 0.1306], ["N", 0.5, 0.8333, 0.1306], ["N", 0.5, 0.3333, 0.1306], ["N", 0.6667, 0.6667, 0.1306], ["N", 0.8333, 1.0, 0.1306], ["N", 0.6667, 0.1667, 0.1306], ["N", 0.8333, 0.5, 0.1306], ["N", 0.0, 0.8333, 0.1306], ["N", 1.0, 0.3333, 0.1306], ["Ga", 0.1667, 0.6667, 0.1744], ["Ga", 0.3333, 1.0, 0.1744], ["Ga", 0.1667, 0.1667, 0.1744], ["Ga", 0.3333, 0.5, 0.1744], ["Ga", 0.5, 0.8333, 0.1744], ["Ga", 0.5, 0.3333, 0.1744], ["Ga", 0.6667, 0.6667, 0.1744], ["Ga", 0.8333, 1.0, 0.1744], ["Ga", 0.6667, 0.1667, 0.1744], ["Ga", 0.8333, 0.5, 0.1744], ["Ga", 0.0, 0.8333, 0.1744], ["Ga", 1.0, 0.3333, 0.1744], ["N", 0.0, 0.5, 0.1887], ["N", 0.1667, 0.8333, 0.1887], ["N", 0.0, 0.0, 0.1887], ["N", 0.1667, 0.3333, 0.1887], ["N", 0.3333, 0.6667, 0.1887], ["N", 0.3333, 0.1667, 0.1887], ["N", 0.5, 0.5, 0.1887], ["N", 0.6667, 0.8333, 0.1887], ["N", 0.5, 0.0, 0.1887], ["N", 0.6667, 0.3333, 0.1887], ["N", 0.8333, 0.6667, 0.1887], ["N", 0.8333, 0.1667, 0.1887], ["Ga", 0.0, 0.5, 0.2325], ["Ga", 0.1667, 0.8333, 0.2325], ["Ga", 0.0, 0.0, 0.2325], ["Ga", 0.1667, 0.3333, 0.2325], ["Ga", 0.3333, 0.6667, 0.2325], ["Ga", 0.3333, 0.1667, 0.2325], ["Ga", 0.5, 0.5, 0.2325], ["Ga", 0.6667, 0.8333, 0.2325], ["Ga", 0.5, 0.0, 0.2325], ["Ga", 0.6667, 0.3333, 0.2325], ["Ga", 0.8333, 0.6667, 0.2325], ["Ga", 0.8333, 0.1667, 0.2325], ["N", 0.1667, 0.6667, 0.2469], ["N", 0.3333, 1.0, 0.2469], ["N", 0.1667, 0.1667, 0.2469], ["N", 0.3333, 0.5, 0.2469], ["N", 0.5, 0.8333, 0.2469], ["N", 0.5, 0.3333, 0.2469], ["N", 0.6667, 0.6667, 0.2469], ["N", 0.8333, 1.0, 0.2469], ["N", 0.6667, 0.1667, 0.2469], ["N", 0.8333, 0.5, 0.2469], ["N", 0.0, 0.8333, 0.2469], ["N", 1.0, 0.3333, 0.2469], ["H", 0.3333, 1.0, 0.2697], ["H", 0.1667, 0.1667, 0.2697], ["H", 0.3333, 0.5, 0.2697], ["H", 0.5, 0.8333, 0.2697], ["H", 0.6667, 0.6667, 0.2697], ["H", 0.6667, 0.1667, 0.2697], ["H", 0.8333, 0.5, 0.2697], ["H", 0.0, 0.8333, 0.2697], ["H", 1.0, 0.3333, 0.2697], ["O", 0.8197, 0.654, 0.6698], ["O", 0.6003, 0.2539, 0.9064], ["Sc", 0.6557, 0.9989, 0.6936], ["O", 0.0648, 0.0694, 0.9], ["Sc", 0.5185, 0.6074, 0.8693], ["O", 0.1525, 0.7162, 0.8196], ["O", 0.1476, 0.9323, 0.8501], ["Sc", 0.9285, 0.0797, 0.8185], ["O", 0.6548, 0.8253, 0.6697], ["O", 0.7955, 0.1489, 0.9066], ["Zr", 0.5016, 0.3462, 0.933], ["N", 0.1208, 0.2072, 0.8365], ["O", 0.5316, 0.5128, 0.9587], ["O", 0.1573, 0.3264, 0.6703], ["Sc", 0.5019, 0.3973, 0.819], ["O", 0.9916, 0.3205, 0.7178], ["O", 0.8024, 0.1195, 0.8424], ["Zr", 0.1605, 0.503, 0.6964], ["N", 0.9286, 0.6446, 0.8464], ["Sc", 0.6521, 0.3176, 0.7539], ["Sc", 0.7499, 0.9546, 0.7554], ["O", 0.283, 0.957, 0.9013], ["O", 0.965, 0.7488, 0.8996], ["Zr", 0.794, 0.3131, 0.9346], ["Sc", 0.657, 0.1629, 0.8118], ["O", 0.5284, 0.0476, 0.8471], ["Sc", 0.7937, 0.6597, 0.7556], ["O", 0.6725, 0.8283, 0.9591], ["O", 0.1632, 0.153, 0.7191], ["Sc", 0.8177, 0.3218, 0.6944], ["O", 0.1535, 0.3421, 0.9573], ["O", 0.8467, 0.6706, 0.9584], ["O", 0.7484, 0.8357, 0.8967], ["N", 0.082, 0.3286, 0.8991], ["Sc", 0.3284, 0.3239, 0.6926], ["O", 0.8295, 0.1684, 0.9601], ["O", 0.347, 0.229, 0.902], ["Sc", 0.0007, 0.1565, 0.6955], ["O", 0.6343, 0.5423, 0.8463], ["N", 0.3262, 0.2973, 0.7862], ["Sc", 0.8245, 0.8247, 0.6924], ["O", 0.7084, 0.7819, 0.7766], ["O", 0.3655, 0.4998, 0.9012], ["N", 0.9545, 0.6566, 0.7796], ["Sc", 0.1903, 0.029, 0.9343], ["O", 0.1532, 0.9878, 0.7873], ["Sc", 0.0132, 0.6668, 0.9358], ["N", 0.132, 0.8155, 0.6709], ["O", 0.1338, 0.631, 0.7251], ["Sc", 0.6459, 0.4857, 0.6933], ["O", 0.8314, 0.1645, 0.6699], ["Zr", 0.7711, 0.5076, 0.8718], ["Zr", 0.4418, 0.4537, 0.7559], ["Sc", 0.2159, 0.4081, 0.8121], ["O", 0.0281, 0.0341, 0.9578], ["O", 0.9, 0.8953, 0.8328], ["O", 0.3227, 0.1535, 0.6695], ["Zr", 0.6556, 0.9743, 0.9338], ["O", 0.5124, 0.9882, 0.9594], ["O", 0.7639, 0.3564, 0.8439], ["Sc", 0.0024, 0.1791, 0.9335], ["O", 0.349, 0.1844, 0.9593], ["N", 0.5119, 0.913, 0.9024], ["O", 0.6577, 0.326, 0.6696], ["Sc", 0.9182, 0.2988, 0.8707], ["N", 0.4749, 0.3238, 0.7245], ["O", 0.5111, 0.0108, 0.6686], ["N", 0.8025, 0.3279, 0.7846], ["O", 0.5588, 0.866, 0.728], ["Sc", 0.2177, 0.5083, 0.9262], ["O", 0.0506, 0.4254, 0.8385], ["Sc", 0.1666, 0.9835, 0.6956], ["O", 0.5065, 0.1537, 0.7801], ["Zr", 0.9974, 0.6638, 0.697], ["O", 0.8335, 0.9938, 0.7145], ["O", 0.6556, 0.335, 0.9604], ["O", 0.3258, 0.6448, 0.6706], ["Zr", 0.2281, 0.2999, 0.8787], ["O", 0.1003, 0.4735, 0.7818], ["Sc", 0.4776, 0.9821, 0.7521], ["O", 0.7987, 0.4842, 0.7224], ["Sc", 0.334, 0.8371, 0.9314], ["O", 0.3324, 0.4917, 0.7206], ["Sc", 0.7007, 0.6839, 0.9363], ["N", 0.1683, 0.8461, 0.9552], ["O", 0.6562, 0.6513, 0.7196], ["Sc", 0.2364, 0.1189, 0.822], ["N", 0.9962, 0.4948, 0.672], ["Zr", 0.4467, 0.1092, 0.8798], ["O", 0.322, 0.6695, 0.9564], ["O", 0.6239, 0.4831, 0.7768], ["Sc", 0.625, 0.9473, 0.8645], ["Sc", 0.494, 0.6605, 0.6949], ["O", 0.6415, 0.5275, 0.9054], ["O", 0.3628, 0.4458, 0.8442], ["Sc", 0.1361, 0.75, 0.8668], ["Sc", 0.4839, 0.1468, 0.6958], ["O", 0.9251, 0.1229, 0.7751], ["O", 0.6344, 0.9893, 0.7866], ["N", 0.5319, 0.764, 0.842], ["N", 0.3298, 0.0097, 0.7258], ["Zr", 0.9391, 0.4945, 0.8141], ["O", 0.3679, 0.8045, 0.7771], ["O", 0.4221, 0.2214, 0.8439], ["N", 0.6556, 0.164, 0.7225], ["O", 0.9663, 0.4781, 0.9575], ["N", 0.4889, 0.4955, 0.6706], ["Sc", 0.2872, 0.1294, 0.754], ["Sc", 0.9448, 0.3034, 0.7618], ["Zr", 0.9398, 0.8923, 0.8779], ["O", 0.1734, 0.6658, 0.9065], ["O", 0.3978, 0.5667, 0.7875], ["O", 0.8816, 0.4419, 0.8998], ["Zr", 0.5195, 0.7699, 0.7981], ["Sc", 0.167, 0.6783, 0.7708], ["O", 0.9934, 0.9927, 0.6696], ["Zr", 0.0194, 0.8067, 0.8119], ["O", 0.954, 0.803, 0.7216]]}, "structure_after_r2scan": {"lattice_angstrom": [[9.567, 5.524, 0.0], [-9.567, 5.524, 0.0], [0.0, 0.0, 44.678]], "sites_fractional": [["Ga", 0.0005, 0.5027, 0.6293], ["Ga", 0.1644, 0.8325, 0.63], ["Ga", 0.9999, 0.9996, 0.6275], ["Ga", 0.1662, 0.3359, 0.6274], ["Ga", 0.3316, 0.667, 0.6283], ["Ga", 0.3326, 0.1657, 0.6273], ["Ga", 0.4984, 0.5014, 0.6289], ["Ga", 0.6645, 0.833, 0.6271], ["Ga", 0.4988, 0.0011, 0.6276], ["Ga", 0.665, 0.3338, 0.6273], ["Ga", 0.8325, 0.667, 0.6271], ["Ga", 0.8333, 0.1688, 0.6276], ["N", 0.1667, 0.6679, 0.6139], ["N", 0.3313, 0.999, 0.6138], ["N", 0.166, 0.168, 0.614], ["N", 0.332, 0.501, 0.6134], ["N", 0.4983, 0.8335, 0.6139], ["N", 0.4984, 0.3337, 0.6136], ["N", 0.6659, 0.6675, 0.6134], ["N", 0.8326, 0.0009, 0.614], ["N", 0.6671, 0.1682, 0.6133], ["N", 0.8329, 0.5004, 0.6138], ["N", 0.9983, 0.8337, 0.6133], ["N", 0.9997, 0.335, 0.6138], ["Ga", 0.1667, 0.667, 0.5704], ["Ga", 0.3326, 0.9993, 0.5702], ["Ga", 0.1667, 0.167, 0.57], ["Ga", 0.3334, 0.5004, 0.57], ["Ga", 0.4993, 0.8331, 0.57], ["Ga", 0.4999, 0.3337, 0.57], ["Ga", 0.6666, 0.6665, 0.5699], ["Ga", 0.8333, 0.0002, 0.57], ["Ga", 0.6668, 0.167, 0.5698], ["Ga", 0.8337, 0.5001, 0.57], ["Ga", 0.0001, 0.8332, 0.57], ["Ga", 0.0001, 0.334, 0.5701], ["N", 0.0, 0.5, 0.5555], ["N", 0.1667, 0.8333, 0.5555], ["N", 0.0, 0.0, 0.5555], ["N", 0.1667, 0.3333, 0.5555], ["N", 0.3333, 0.6667, 0.5555], ["N", 0.3333, 0.1667, 0.5555], ["N", 0.5, 0.5, 0.5555], ["N", 0.6667, 0.8333, 0.5555], ["N", 0.5, 0.0, 0.5555], ["N", 0.6667, 0.3333, 0.5555], ["N", 0.8333, 0.6667, 0.5555], ["N", 0.8333, 0.1667, 0.5555], ["Ga", 0.0, 0.5, 0.5117], ["Ga", 0.1667, 0.8333, 0.5117], ["Ga", 0.0, 0.0, 0.5117], ["Ga", 0.1667, 0.3333, 0.5117], ["Ga", 0.3333, 0.6667, 0.5117], ["Ga", 0.3333, 0.1667, 0.5117], ["Ga", 0.5, 0.5, 0.5117], ["Ga", 0.6667, 0.8333, 0.5117], ["Ga", 0.5, 0.0, 0.5117], ["Ga", 0.6667, 0.3333, 0.5117], ["Ga", 0.8333, 0.6667, 0.5117], ["Ga", 0.8333, 0.1667, 0.5117], ["N", 0.1667, 0.6667, 0.4974], ["N", 0.3333, 1.0, 0.4974], ["N", 0.1667, 0.1667, 0.4974], ["N", 0.3333, 0.5, 0.4974], ["N", 0.5, 0.8333, 0.4974], ["N", 0.5, 0.3333, 0.4974], ["N", 0.6667, 0.6667, 0.4974], ["N", 0.8333, 1.0, 0.4974], ["N", 0.6667, 0.1667, 0.4974], ["N", 0.8333, 0.5, 0.4974], ["N", 0.0, 0.8333, 0.4974], ["N", 1.0, 0.3333, 0.4974], ["Ga", 0.1667, 0.6667, 0.4536], ["Ga", 0.3333, 1.0, 0.4536], ["Ga", 0.1667, 0.1667, 0.4536], ["Ga", 0.3333, 0.5, 0.4536], ["Ga", 0.5, 0.8333, 0.4536], ["Ga", 0.5, 0.3333, 0.4536], ["Ga", 0.6667, 0.6667, 0.4536], ["Ga", 0.8333, 1.0, 0.4536], ["Ga", 0.6667, 0.1667, 0.4536], ["Ga", 0.8333, 0.5, 0.4536], ["Ga", 0.0, 0.8333, 0.4536], ["Ga", 1.0, 0.3333, 0.4536], ["N", 0.0, 0.5, 0.4393], ["N", 0.1667, 0.8333, 0.4393], ["N", 0.0, 0.0, 0.4393], ["N", 0.1667, 0.3333, 0.4393], ["N", 0.3333, 0.6667, 0.4393], ["N", 0.3333, 0.1667, 0.4393], ["N", 0.5, 0.5, 0.4393], ["N", 0.6667, 0.8333, 0.4393], ["N", 0.5, 0.0, 0.4393], ["N", 0.6667, 0.3333, 0.4393], ["N", 0.8333, 0.6667, 0.4393], ["N", 0.8333, 0.1667, 0.4393], ["Ga", 0.0, 0.5, 0.3955], ["Ga", 0.1667, 0.8333, 0.3955], ["Ga", 0.0, 0.0, 0.3955], ["Ga", 0.1667, 0.3333, 0.3955], ["Ga", 0.3333, 0.6667, 0.3955], ["Ga", 0.3333, 0.1667, 0.3955], ["Ga", 0.5, 0.5, 0.3955], ["Ga", 0.6667, 0.8333, 0.3955], ["Ga", 0.5, 0.0, 0.3955], ["Ga", 0.6667, 0.3333, 0.3955], ["Ga", 0.8333, 0.6667, 0.3955], ["Ga", 0.8333, 0.1667, 0.3955], ["N", 0.1667, 0.6667, 0.3811], ["N", 0.3333, 1.0, 0.3811], ["N", 0.1667, 0.1667, 0.3811], ["N", 0.3333, 0.5, 0.3811], ["N", 0.5, 0.8333, 0.3811], ["N", 0.5, 0.3333, 0.3811], ["N", 0.6667, 0.6667, 0.3811], ["N", 0.8333, 1.0, 0.3811], ["N", 0.6667, 0.1667, 0.3811], ["N", 0.8333, 0.5, 0.3811], ["N", 0.0, 0.8333, 0.3811], ["N", 1.0, 0.3333, 0.3811], ["H", 0.3333, 1.0, 0.3583], ["H", 0.1667, 0.1667, 0.3583], ["H", 0.3333, 0.5, 0.3583], ["H", 0.5, 0.8333, 0.3583], ["H", 0.6667, 0.6667, 0.3583], ["H", 0.6667, 0.1667, 0.3583], ["H", 0.8333, 0.5, 0.3583], ["H", 0.0, 0.8333, 0.3583], ["H", 1.0, 0.3333, 0.3583], ["Ga", 0.9953, 0.4919, 0.9983], ["Ga", 0.1689, 0.8323, 0.9983], ["Ga", 0.0036, 0.9999, 0.9992], ["Ga", 0.1684, 0.3321, 0.9992], ["Ga", 0.3313, 0.6642, 0.9989], ["Ga", 0.3333, 0.1625, 0.0002], ["Ga", 0.5009, 0.4976, 0.0011], ["Ga", 0.6671, 0.829, 0.0021], ["Ga", 0.5022, 0.9962, 0.999], ["Ga", 0.6648, 0.3314, 0.002], ["Ga", 0.8383, 0.6663, 0.0011], ["Ga", 0.8344, 0.1646, 0.0003], ["N", 0.1621, 0.6607, 0.0134], ["N", 0.3372, 0.9977, 0.014], ["N", 0.169, 0.1669, 0.0143], ["N", 0.3343, 0.4992, 0.0137], ["N", 0.4992, 0.8294, 0.0144], ["N", 0.4984, 0.33, 0.0151], ["N", 0.6692, 0.6633, 0.015], ["N", 0.8353, 0.9988, 0.014], ["N", 0.6673, 0.1639, 0.014], ["N", 0.8334, 0.4969, 0.0146], ["N", 0.0031, 0.8346, 0.0144], ["N", 0.0004, 0.3306, 0.014], ["Ga", 0.1657, 0.6658, 0.0572], ["Ga", 0.3338, 0.9994, 0.0576], ["Ga", 0.167, 0.167, 0.0578], ["Ga", 0.3331, 0.5001, 0.0577], ["Ga", 0.4991, 0.8327, 0.058], ["Ga", 0.4993, 0.3327, 0.0585], ["Ga", 0.6672, 0.666, 0.0585], ["Ga", 0.8344, 0.0003, 0.058], ["Ga", 0.6664, 0.1657, 0.058], ["Ga", 0.8341, 0.4999, 0.0582], ["Ga", 0.001, 0.8341, 0.0578], ["Ga", 0.0004, 0.3336, 0.0578], ["N", 0.0, 0.5, 0.0725], ["N", 0.1667, 0.8333, 0.0725], ["N", 0.0, 0.0, 0.0725], ["N", 0.1667, 0.3333, 0.0725], ["N", 0.3333, 0.6667, 0.0725], ["N", 0.3333, 0.1667, 0.0725], ["N", 0.5, 0.5, 0.0725], ["N", 0.6667, 0.8333, 0.0725], ["N", 0.5, 0.0, 0.0725], ["N", 0.6667, 0.3333, 0.0725], ["N", 0.8333, 0.6667, 0.0725], ["N", 0.8333, 0.1667, 0.0725], ["Ga", 0.0, 0.5, 0.1163], ["Ga", 0.1667, 0.8333, 0.1163], ["Ga", 0.0, 0.0, 0.1163], ["Ga", 0.1667, 0.3333, 0.1163], ["Ga", 0.3333, 0.6667, 0.1163], ["Ga", 0.3333, 0.1667, 0.1163], ["Ga", 0.5, 0.5, 0.1163], ["Ga", 0.6667, 0.8333, 0.1163], ["Ga", 0.5, 0.0, 0.1163], ["Ga", 0.6667, 0.3333, 0.1163], ["Ga", 0.8333, 0.6667, 0.1163], ["Ga", 0.8333, 0.1667, 0.1163], ["N", 0.1667, 0.6667, 0.1306], ["N", 0.3333, 1.0, 0.1306], ["N", 0.1667, 0.1667, 0.1306], ["N", 0.3333, 0.5, 0.1306], ["N", 0.5, 0.8333, 0.1306], ["N", 0.5, 0.3333, 0.1306], ["N", 0.6667, 0.6667, 0.1306], ["N", 0.8333, 1.0, 0.1306], ["N", 0.6667, 0.1667, 0.1306], ["N", 0.8333, 0.5, 0.1306], ["N", 0.0, 0.8333, 0.1306], ["N", 1.0, 0.3333, 0.1306], ["Ga", 0.1667, 0.6667, 0.1744], ["Ga", 0.3333, 1.0, 0.1744], ["Ga", 0.1667, 0.1667, 0.1744], ["Ga", 0.3333, 0.5, 0.1744], ["Ga", 0.5, 0.8333, 0.1744], ["Ga", 0.5, 0.3333, 0.1744], ["Ga", 0.6667, 0.6667, 0.1744], ["Ga", 0.8333, 1.0, 0.1744], ["Ga", 0.6667, 0.1667, 0.1744], ["Ga", 0.8333, 0.5, 0.1744], ["Ga", 0.0, 0.8333, 0.1744], ["Ga", 1.0, 0.3333, 0.1744], ["N", 0.0, 0.5, 0.1887], ["N", 0.1667, 0.8333, 0.1887], ["N", 0.0, 0.0, 0.1887], ["N", 0.1667, 0.3333, 0.1887], ["N", 0.3333, 0.6667, 0.1887], ["N", 0.3333, 0.1667, 0.1887], ["N", 0.5, 0.5, 0.1887], ["N", 0.6667, 0.8333, 0.1887], ["N", 0.5, 0.0, 0.1887], ["N", 0.6667, 0.3333, 0.1887], ["N", 0.8333, 0.6667, 0.1887], ["N", 0.8333, 0.1667, 0.1887], ["Ga", 0.0, 0.5, 0.2325], ["Ga", 0.1667, 0.8333, 0.2325], ["Ga", 0.0, 0.0, 0.2325], ["Ga", 0.1667, 0.3333, 0.2325], ["Ga", 0.3333, 0.6667, 0.2325], ["Ga", 0.3333, 0.1667, 0.2325], ["Ga", 0.5, 0.5, 0.2325], ["Ga", 0.6667, 0.8333, 0.2325], ["Ga", 0.5, 0.0, 0.2325], ["Ga", 0.6667, 0.3333, 0.2325], ["Ga", 0.8333, 0.6667, 0.2325], ["Ga", 0.8333, 0.1667, 0.2325], ["N", 0.1667, 0.6667, 0.2469], ["N", 0.3333, 1.0, 0.2469], ["N", 0.1667, 0.1667, 0.2469], ["N", 0.3333, 0.5, 0.2469], ["N", 0.5, 0.8333, 0.2469], ["N", 0.5, 0.3333, 0.2469], ["N", 0.6667, 0.6667, 0.2469], ["N", 0.8333, 1.0, 0.2469], ["N", 0.6667, 0.1667, 0.2469], ["N", 0.8333, 0.5, 0.2469], ["N", 0.0, 0.8333, 0.2469], ["N", 1.0, 0.3333, 0.2469], ["H", 0.3333, 1.0, 0.2697], ["H", 0.1667, 0.1667, 0.2697], ["H", 0.3333, 0.5, 0.2697], ["H", 0.5, 0.8333, 0.2697], ["H", 0.6667, 0.6667, 0.2697], ["H", 0.6667, 0.1667, 0.2697], ["H", 0.8333, 0.5, 0.2697], ["H", 0.0, 0.8333, 0.2697], ["H", 1.0, 0.3333, 0.2697], ["O", 0.8244, 0.6633, 0.6696], ["O", 0.5708, 0.2271, 0.9058], ["Sc", 0.6611, 0.008, 0.6935], ["O", 0.0419, 0.0599, 0.8995], ["Sc", 0.5178, 0.6653, 0.8743], ["O", 0.1527, 0.7333, 0.8244], ["O", 0.2067, 0.9866, 0.8494], ["Sc", 0.9281, 0.098, 0.8192], ["O", 0.6605, 0.8341, 0.6695], ["O", 0.7684, 0.125, 0.9029], ["Zr", 0.4893, 0.3249, 0.9334], ["N", 0.1209, 0.2441, 0.8357], ["O", 0.5214, 0.4936, 0.96], ["O", 0.1642, 0.3366, 0.6702], ["Sc", 0.5015, 0.4641, 0.8198], ["O", 0.9994, 0.3315, 0.7178], ["O", 0.8015, 0.1461, 0.8411], ["Zr", 0.1669, 0.5136, 0.6962], ["N", 0.9333, 0.6882, 0.8545], ["Sc", 0.6611, 0.3384, 0.7531], ["Sc", 0.7645, 0.9871, 0.7553], ["O", 0.2993, 0.9525, 0.901], ["O", 0.0218, 0.8064, 0.9061], ["Zr", 0.7748, 0.2935, 0.9314], ["Sc", 0.6621, 0.1918, 0.8108], ["O", 0.5252, 0.0805, 0.847], ["Sc", 0.8033, 0.6914, 0.7581], ["O", 0.6749, 0.8162, 0.9609], ["O", 0.1717, 0.1651, 0.7187], ["Sc", 0.8234, 0.3305, 0.6943], ["O", 0.1559, 0.3373, 0.958], ["O", 0.848, 0.6654, 0.9594], ["O", 0.7375, 0.799, 0.9005], ["N", 0.0798, 0.3307, 0.8998], ["Sc", 0.334, 0.3325, 0.6925], ["O", 0.8314, 0.1618, 0.9575], ["O", 0.327, 0.2277, 0.9022], ["Sc", 0.0085, 0.1668, 0.6957], ["O", 0.6277, 0.578, 0.8524], ["N", 0.3321, 0.3201, 0.7845], ["Sc", 0.8307, 0.8347, 0.6928], ["O", 0.7335, 0.8192, 0.7772], ["O", 0.3657, 0.5088, 0.9038], ["N", 0.9664, 0.6893, 0.7826], ["Sc", 0.1683, 0.9982, 0.9324], ["O", 0.1672, 0.0129, 0.787], ["Sc", 0.0146, 0.6637, 0.9368], ["N", 0.1374, 0.8243, 0.6711], ["O", 0.1357, 0.6396, 0.7252], ["Sc", 0.6533, 0.4967, 0.6936], ["O", 0.8367, 0.1719, 0.6697], ["Zr", 0.7582, 0.5172, 0.8709], ["Zr", 0.4513, 0.472, 0.7552], ["Sc", 0.2083, 0.444, 0.8155], ["O", 0.0259, 0.0255, 0.9582], ["O", 0.9328, 0.9297, 0.8345], ["O", 0.3282, 0.1625, 0.6696], ["Zr", 0.6572, 0.9483, 0.932], ["O", 0.5203, 0.9774, 0.9575], ["O", 0.7512, 0.3894, 0.8383], ["Sc", 0.0087, 0.1752, 0.9338], ["O", 0.3388, 0.1635, 0.9587], ["N", 0.5106, 0.8478, 0.9019], ["O", 0.6623, 0.3346, 0.6694], ["Sc", 0.9298, 0.3115, 0.8703], ["N", 0.4847, 0.3379, 0.7245], ["O", 0.5159, 0.0184, 0.6685], ["N", 0.8149, 0.3531, 0.7836], ["O", 0.5668, 0.8791, 0.7287], ["Sc", 0.2104, 0.5052, 0.9283], ["O", 0.0462, 0.4533, 0.8396], ["Sc", 0.1713, 0.9912, 0.6964], ["O", 0.5127, 0.1727, 0.7784], ["Zr", 0.0003, 0.6712, 0.6964], ["O", 0.8407, 0.0045, 0.7144], ["O", 0.6495, 0.3186, 0.9601], ["O", 0.332, 0.6537, 0.6703], ["Zr", 0.2403, 0.3279, 0.8779], ["O", 0.1111, 0.5068, 0.7829], ["Sc", 0.4869, 0.9985, 0.7519], ["O", 0.8069, 0.4881, 0.7209], ["Sc", 0.3419, 0.8311, 0.9312], ["O", 0.3388, 0.5055, 0.7206], ["Sc", 0.6886, 0.66, 0.9389], ["N", 0.1733, 0.8369, 0.9565], ["O", 0.6647, 0.6645, 0.7198], ["Sc", 0.2442, 0.1645, 0.8184], ["N", 0.0016, 0.5034, 0.6717], ["Zr", 0.4057, 0.1222, 0.874], ["O", 0.319, 0.6645, 0.9579], ["O", 0.637, 0.5092, 0.7766], ["Sc", 0.6221, 0.9889, 0.8657], ["Sc", 0.5007, 0.672, 0.6949], ["O", 0.6518, 0.505, 0.9101], ["O", 0.3563, 0.4974, 0.8464], ["Sc", 0.1511, 0.7762, 0.8719], ["Sc", 0.4906, 0.1561, 0.6951], ["O", 0.9361, 0.1511, 0.776], ["O", 0.6432, 0.0165, 0.7858], ["N", 0.5662, 0.8148, 0.8411], ["N", 0.3365, 0.0199, 0.7257], ["Zr", 0.9384, 0.5224, 0.8137], ["O", 0.3723, 0.8178, 0.778], ["O", 0.4151, 0.2765, 0.8441], ["N", 0.661, 0.1727, 0.7222], ["O", 0.9611, 0.4676, 0.9561], ["N", 0.4956, 0.5052, 0.6707], ["Sc", 0.3043, 0.1485, 0.7537], ["Sc", 0.9626, 0.3329, 0.762], ["Zr", 0.9226, 0.877, 0.8792], ["O", 0.17, 0.6625, 0.9074], ["O", 0.439, 0.5904, 0.7916], ["O", 0.8611, 0.4247, 0.8971], ["Zr", 0.5373, 0.8005, 0.798], ["Sc", 0.1722, 0.704, 0.7693], ["O", 0.9982, 0.0016, 0.6697], ["Zr", 0.052, 0.8442, 0.815], ["O", 0.9623, 0.8135, 0.7214]]}, "definitions": "The barrier for holes is the channel's valence edge less the insulator's, and that for electrons is the insulator's conduction edge less the channel's. By our own rule, the glass's valence edge passes over one filled level for every 20 anions, which in oxides usually puts it 0.2 to 0.7 eV under the highest, and with nitrogen can put it further. Its conduction edge passes over up to as many empty levels that are spread over fewer than ten atoms.", "run_times": ["r²SCAN and HSE06 on the channel's crystal (4 atoms): 11 s on 16 vCPUs (Intel Xeon).", "melt, quench and vibrations of the glass with PET-MAD, 6 runs (100 atoms): 1,825 to 1,915 s each on 4 vCPUs (AMD EPYC).", "r²SCAN relaxation of the glass in the DFT code, 6 runs (100 atoms): 185 to 1,062 s each on 16 vCPUs (AMD EPYC, Intel Xeon).", "levels of the glass in the DFT code, once with HSE06 and twice with dielectric-dependent PBE0, 6 runs (100 atoms): 205 to 370 s each on 16 vCPUs (AMD EPYC, Intel Xeon).", "melt and quench of the insulator on the channel with PET-MAD, 10 runs (286 atoms): 1,325 to 2,930 s each on 16 vCPUs (AMD EPYC).", "r²SCAN relaxation of the stack in the DFT code, 10 runs (376 atoms): 359 to 1,018 s each on 16 vCPUs (AMD EPYC, Intel Xeon)."]}